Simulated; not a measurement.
{"formula": "K2CdPt2O6", "space_group": "C2/m", "property": "refractive index and optical absorption", "method": {"name": "r²SCAN by independent particles, moved to HSE06's gap, without excitons, local fields, phonons or spin–orbit coupling", "program": "dft", "known_error": "In our tests on 54 crystals with direct gaps over 1.2 eV, it missed the refractive index measured below the gap by 3% on average, while Abbe numbers were about a quarter too high, and absorption near the edge was often only half the measured."}, "notes": ["If p, d or f levels of Pt form a band edge, spin–orbit coupling mixes them, which can brighten a weak or forbidden transition, though not one that parity forbids.", "If this gap lies between the filled and the empty d levels of Pt, excitations within that shell can absorb light far below it.", "The onsets share the error of HSE06's gap. We have no test on such crystals, and in our tests on nine compounds of Pd, Pt or Ir without moments, none an oxide, fluoride or chloride, HSE06 missed the measured gap by 0.3 eV on average, either way.", "Coordinates of k are in the reciprocal axes of the conventional cell.", "The remaining notes are on the crystal's structure and ground state.", "The gap of an oxide of Zn, Cd, In or tetravalent Sn in r²SCAN is often half the real one."], "structure": {"cell": {"a": 5.5, "b": 9.697, "c": 6.289, "beta": 106.25}, "sites": [["K", "4g", 0, 0.1616, 0], ["Cd", "2c", 0, 0, 0.5], ["Pt", "4h", 0, 0.3343, 0.5], ["O", "4i", 0.3072, 0, 0.3254], ["O", "8j", 0.2327, 0.1817, 0.6718]], "relaxed_in": "r²SCAN", "starting_structure": "a guess, made by putting other elements into another crystal's structure, and relaxing or resizing it with learned potentials"}, "values": {"refractive_index_at_long_wavelengths": 2.16, "electronic_permittivity": 4.65, "refractive_index_at_589_nm": 2.25, "refractive_index_at_589_nm_by_polarisation": {"perpendicular to the ab plane": 2.02, "along a": 2.35, "along b": 2.36}, "birefringence_at_long_wavelengths": 0.29, "birefringence_at_589_nm": 0.345, "abbe_number": 16, "onset_of_direct_absorption_at_1_per_μm_eV": 3.41, "onset_above_band_gap_eV": 0.23, "onset_of_direct_absorption_at_10_per_μm_eV": 3.54, "direct_absorption_at_589_nm_per_μm": 0, "efficiency_of_an_ideal_solar_cell_0.5_μm_thick_by_direct_absorption_percent": 1.5}, "ground_state": {"method": "r²SCAN", "program": "dft", "energy_above_hull_meV_per_atom": 0, "magnetic_order": "none"}, "notes_on_the_results": {"notes": ["Every transition is moved up by 1.28 eV, which makes the least direct gap 3.41 eV, as in HSE06. The band gap in HSE06 is 3.18 eV, and without phonons nothing is absorbed between the two.", "The transition across r²SCAN's least direct gap, at a point near k = (0.1, 1, 0.14), is weak: its Kane energy 2|p|²/m is 0.18 eV, as a mean over polarisations. The first transition at that point whose mean Kane energy is 1 eV or more lies 2.16 eV higher.", "The polarisations' onsets lie close together: their spread, from where one reaches 1 per μm to where all do, is 0.05 eV.", "Up to 10 eV, the mean ε₂, smoothed by 0.1 eV, has peaks of 2.3 at 3.8 eV, 8.9 at 6.4 eV and 4.1 at 8.0 eV.", "Sunlight (AM1.5G) offers 1.1 mA/cm² above the band gap of 3.18 eV, of which a film 500 nm thick on a mirror, with no reflection at its front, absorbs 0.6 by direct transitions. With only the radiative loss of a perfect absorber with that gap, a film's efficiency would be 1.5%."]}, "run_times": {"this_property": ["HSE06 single point with band energies (11 atoms, 4×4×4 k-mesh, bands at 2 k-points): 52 s on 16 vCPUs (Intel Xeon).", "r²SCAN single point with independent-particle optics (11 atoms, 100 k-points, 100 bands, k·p interpolation between the k-points): 54 s on 4 vCPUs (Intel Xeon).", "r²SCAN single point with independent-particle optics (11 atoms, 100 k-points, 1 k-point for the optics, 27 empty bands): 29 s on 4 vCPUs (Intel Xeon).", "Together these used 19 vCPU-minutes."]}}